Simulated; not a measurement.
{"formula": "Ta3Sb(PO4)6", "space_group": "R3", "property": "lattice thermal conductivity", "of": {"temperature_K": 600}, "method": {"name": "the phonons' Boltzmann equation with three-phonon, four-phonon and isotope scattering, and wave-like tunnelling between branches, on forces from r²SCAN", "program": "The DFT code, phono3py 4.13 and FourPhonon 1.3, with our own scripts for the force constants", "known_error": "In our tests near 300 K, some in PBEsol, crystals that were too anharmonic for this method or had imaginary modes came out at 0.3 to 4 times the measured value."}, "notes": ["The crystal is taken as perfectly ordered, and any mixing of its elements on one kind of site, as in a solid solution, would usually lower the conductivity, and greatly if their masses differ widely.", "An element's sites are numbered in the order in which the structure lists them.", "Wavevectors q are in the reciprocal axes of the conventional cell.", "The values leave out spin–orbit coupling.", "The remaining notes are on the crystal's structure and ground state.", "The gap in r²SCAN is typically 20 to 30% too narrow, by our tests."], "caution": "Some of these results are doubtful; see the notes after them.", "structure": {"cell": {"a": 8.726, "c": 22.379}, "sites": [["Ta", "3a", 0, 0, 0], ["Ta", "3a", 0, 0, 0.2175], ["Ta", "3a", 0, 0, 0.4986], ["Sb", "3a", 0, 0, 0.7191], ["P", "9b", 0.0006, 0.7153, 0.6074], ["P", "9b", 0.0235, 0.2802, 0.1077], ["O", "9b", 0.0204, 0.8249, 0.5507], ["O", "9b", 0.0458, 0.1951, 0.1646], ["O", "9b", 0.0753, 0.2074, 0.0529], ["O", "9b", 0.075, 0.494, 0.4365], ["O", "9b", 0.1501, 0.6848, 0.9294], ["O", "9b", 0.164, 0.4785, 0.1138], ["O", "9b", 0.1738, 0.7316, 0.3259], ["O", "9b", 0.1825, 0.729, 0.619]], "relaxed_in": "r²SCAN", "starting_structure": "a calculated one from the Materials Project"}, "values": {"conductivity_W_per_m_K": null}, "ground_state": {"method": "r²SCAN", "program": "dft", "energy_above_hull_meV_per_atom": 0, "magnetic_order": "none"}, "notes_on_the_results": {"notes": ["The conductivity isn't settled, since the calculation gives its phonons a mean width of 15.7% of their frequencies, counting none as over 100%, which is too wide for the method, whose limit is 8%. That width may be the method's error, since the crystal has stiff bonds, with phonons up to 1245 cm⁻¹, and where such bonds swing, as in a molecular ion, this method can overstate four-phonon scattering. Without four-phonon scattering, whose calculated rates are unsure once they are so high, the mean width would be 5.8%. The fitted force constants give no imaginary phonon.", "The solution itself came to 0.90 W/(m K), as a mean over directions. That and the figures below may be far off, and count as no values. In our tests, crystals that were too anharmonic mostly came out at 0.4 to 0.9 times their measured conductivities, but CuI at 4 times. The force constants were fitted to the forces in 92 randomly displaced supercells, with Born charges found by perturbation theory with r²SCAN.", "By direction, the solution came to 0.92 W/(m K) in the plane of a and b, and 0.86 along c.", "The heat capacity is 2.46 MJ/(m³ K). In displacements as large as classical thermal motion's, the cubic forces are 19% of the harmonic ones. The strongest bonds set that figure, which says little of a loosely held atom. Over all the modes, most of which carry little heat, the phonons' widths are on average 15.7% of their frequencies, and would be 5.8% without four-phonon scattering. Four-phonon collisions make 51% of the scattering of those that carry the heat.", "Half of the heat is carried by phonons below 41 cm⁻¹, and nine tenths below 372, in a spectrum that reaches 1245 and whose widest gap runs from 654 to 918. Half is carried by free paths of over 1.1 nm, in modes that hold 0.50% of the heat capacity. Half is carried by phonons that are faster than 2.2 km/s, and half by those that live longer than 0.52 ps. These medians follow whichever modes still carry the heat, so more scattering can raise them.", "By frequency, in steps of 100 cm⁻¹ from zero, the shares of the heat are 68, 11, 6, 6, 2 and 2%, with 4% above 600. By branch, counted from the lowest at each wavevector, the first 6 carry 26, 20, 14, 1, 1 and 0%, and the other 96 together 37%.", "These are the 8 modes with the largest shares of the heat on this mesh of 225 wavevectors, each with its number of equivalent wavevectors, its frequency, speed and lifetime, and their joint share: branch 1 at q = (1/5, 0, 0), ×6, 24 cm⁻¹, 3.3 km/s, 1.7 ps, 7.5%; branch 1 at q = (1/5, 0, 1/3), ×6, 28 cm⁻¹, 3.3 km/s, 1.9 ps, 6.7%; branch 3 at q = (1/5, 0, 0), ×6, 41 cm⁻¹, 4.1 km/s, 0.96 ps, 6.7%; branch 2 at q = (0, 0, 1/3), ×2, 17 cm⁻¹, 3.4 km/s, 6.3 ps, 4.8%; branch 3 at q = (0, 0, 1/3), ×2, 21 cm⁻¹, 4.0 km/s, 3.4 ps, 3.7%; branch 2 at q = (0, 1/5, 1/3), ×6, 24 cm⁻¹, 2.6 km/s, 1.5 ps, 3.1%; branch 2 at q = (1/5, 0, 0), ×6, 27 cm⁻¹, 3.3 km/s, 0.61 ps, 2.6%; branch 1 at q = (0, 0, 1/3), ×2, 16 cm⁻¹, 3.2 km/s, 3.3 ps, 2.3%. The modes nearest Γ also stand for the longer waves that the mesh misses, so their shares, and those of the lowest frequencies, depend on the mesh. The four-phonon rates are sampled at random, so the lifetime and share of a mode that is scattered mostly that way can be far off.", "It would be 23% higher without four-phonon scattering, the same with one isotope of each element, and the same by relaxation times, which treat every collision as resisting the flow. Tunnelling between modes gives 87% of it, or 0.78 W/(m K), which is left out of the shares of the heat above. In grains of 100 nm, whose walls scatter every phonon, it is 0.90 W/(m K), or 100% as much. That includes 0.78 W/(m K) of tunnelling, which was calculated again with the walls' scattering added to the modes' widths. Of the heat in those grains, tunnelling aside, half is carried below 42 cm⁻¹ and nine tenths below 377, and the lowest three branches carry 60%. With tunnelling, the conductivity within such a grain is 0.91 W/(m K) along a, 0.91 along b and 0.86 along c. Tunnelling isn't calculated again for the mean values without four-phonon scattering and with one isotope of each element, but is held at 0.78 W/(m K).", "By the fitted force constants, the lowest optical mode at Γ is 69 cm⁻¹, with 79% of its kinetic energy on O (23% on O3 and 20% on O4) and 14% on Ta; and the lowest mode of the waves that double the cell, at q = (0, 1/2, 1), is 33 cm⁻¹, moving the atoms mostly perpendicular to c, with 45% of its kinetic energy on O (14% on O4), 38% on Ta (15% on Ta2 and 15% on Ta3) and 11% on P. Under 40 cm⁻¹ the fit can be off by tens of cm⁻¹, and can hide a weak instability. A mode can be low because its atoms are heavy, so these shares needn't show which atom is held most loosely.", "At 600 K its phonons are strongly damped. Heat then also shifts their frequencies, which is left out, and can change the value by a third or more. The widths and the four-phonon share may be too high, and the conductivity too low, since the crystal has stiff bonds, with phonons up to 1245 cm⁻¹, and where such bonds swing, as in a molecular ion, this method can overstate four-phonon scattering.", "A separate calculation of its harmonic spectrum, by frozen waves, found no imaginary mode at its own wavevectors."]}, "run_times": {"this_property": ["Drawing of randomly displaced supercells: 4 s on 4 vCPUs (AMD EPYC).", "r²SCAN single point, 96 runs: from 5 s (102 atoms, 2 k-points) to 61 s (170 atoms, 4 k-points) on 16 vCPUs, summing to 39 min.", "r²SCAN DFPT permittivity and Born charges with their ground state (34 atoms, 3×3×3 k-mesh, further k-points of its own for the field's response): 50 s on 16 vCPUs (Intel Xeon).", "phono3py and FourPhonon, phonon Boltzmann transport with three-phonon scattering and randomly sampled four-phonon processes, after a fit of force constants to given forces (34 atoms, 225 three-phonon q-points): 24 min on 16 vCPUs (AMD EPYC).", "Together these used 17 vCPU-hours."]}}